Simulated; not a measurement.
{"formula": "Gd2Si2O7", "space_group": "P2_1/c", "property": "Bader charges", "method": {"name": "r²SCAN, with Bader's analysis of the density", "program": "our DFT code", "known_error": "In our tests on over 100 crystals, our DFT code's and VASP's mean charges of an element differed by 0.01 e in the median, and by about 0.3 e at most, in perchlorates, where our DFT code's match a calculation with all the electrons."}, "notes": ["Sites are numbered by element in the order of the structure's list, and are given only where an element's atoms differ by 0.05 e or more.", "A Bader charge is not an oxidation state: in a salt it's usually smaller, and in an alloy it also counts how the atoms share the space.", "Our own script averages the atoms' charges, and gives any maximum of the density on a bond between two like atoms of a non-metal or metalloid to those atoms.", "The remaining notes are on the crystal's structure and ground state.", "A crystal with this formula and space group has been made, but this one began from another, predicted structure, and needn't have the same arrangement of atoms.", "The gap in r²SCAN is typically 20 to 30% too narrow, by our tests.", "r²SCAN can choose the wrong magnetic order, or give one to a crystal that really has none."], "caution": "The crystal's structure or ground state is in some doubt; see the notes after the results.", "values": {"mean_charges_e": {"Gd": 2.24, "Si": 3.33, "O": -1.59}, "charges_of_unlike_sites_e": {"O1": -1.71, "O2": -1.57, "O3": -1.58, "O4": -1.57}, "mean_basin_volumes_Å3": {"Gd": 15.1, "Si": 2.8, "O": 15.8}}, "structure": {"cell": {"a": 4.71, "b": 11.03, "c": 5.668, "beta": 95.92}, "sites": [["Gd", "4e", 0.3861, 0.1499, 0.5933], ["Si", "4e", 0.1397, 0.6111, 0.3587], ["O", "2a", 0, 0, 0], ["O", "4e", 0.1177, 0.1999, 0.2468], ["O", "4e", 0.2922, 0.5526, 0.1379], ["O", "4e", 0.3741, 0.6815, 0.5389]], "relaxed_in": "r²SCAN", "starting_structure": "a calculated one from the Open Quantum Materials Database"}, "ground_state": {"method": "r²SCAN", "program": "our DFT code", "energy_above_hull_meV_per_atom": 9, "magnetic_order": "antiferromagnetic"}, "notes_on_the_results": {"notes": ["The remaining notes are on the crystal's structure and ground state.", "The crystal lies 9 meV per atom above another structure of this formula, a measured one (COD 8103805) in space group P-1."]}, "run_times": {"this_property": ["Our DFT code, r²SCAN single point with Bader charges (22 atoms, 144 k-points, spin-polarised): 89 s on 16 vCPUs (AMD EPYC)."]}}